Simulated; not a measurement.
{"series": "A radical breaks one of a surface atom's bonds (the etchant: X; the surface: Si(100)-(2×1), with one X on each dimer atom; the site: 1; the bond: to *SiX (a dimer bond); the atom's end groups: X; the atom's bonds to the solid: 3; the atom that the radical attacks: the reacting one)", "what_changes": "the halogen X", "about": "These values are gathered from the members' own records, and the series may have further members that aren't given here. A pair of members is compared in the methods that have both. The methods disagree on it if two put it in opposite orders, each by more than any stated margin, and it's otherwise too close to tell if one is within that margin. Signs are counted likewise. A percentage is null where the mean size is within the margin. Agreement between methods doesn't show that they're right.", "quantities": [{"quantity": "the largest rise on the whole way from the reactants to the products, any desorption included, in eV"}, {"quantity": "the reaction energy, in eV", "methods_and_checks": [{"for": ["F", "Cl", "Br"], "about": "Plane-wave PAW DFT on slabs in the DFT code, with no zero-point terms. A learned potential proposed the structures, r²SCAN+rVV10 converged them, and any other method is a single point on those. For five abstractions of H from silanes and germane by H or Br atoms in the gas, whose measured activation energies are 0.03 to 0.22 eV, r²SCAN+rVV10 and HSE06-D3(BJ) gave no barrier, and CCSD(T) on r²SCAN+rVV10's paths was 67% too low, so all missed our mark. The highest step of one atom's removal didn't predict the measured activation energies of eight whole etches of Si and SiO₂, and missed our mark. Three of those, all by halogens or their atoms, had a stage for which no path to a stable product was found, and the other five were off by 0.8 eV on average (about 80%). RPBE has no dispersion term, so can put a state that dispersion binds, as it does a large adsorbed molecule, far too high. The methods' agreement is therefore also counted without it. A value “on a cluster” is a hybrid's on the slab, corrected to the named method on a cluster that is cut from it, and so isn't independent of that hybrid's."}, {"for": ["I"], "about": "Plane-wave PAW DFT on slabs in the DFT code, with no zero-point terms. A learned potential proposed the structures, r²SCAN+rVV10 converged them, and any other method is a single point on those. For five abstractions of H from silanes and germane by H or Br atoms in the gas, whose measured activation energies are 0.03 to 0.22 eV, r²SCAN+rVV10 and HSE06-D3(BJ) gave no barrier, and CCSD(T) on r²SCAN+rVV10's paths was 67% too low, so all missed our mark. The highest step of one atom's removal didn't predict the measured activation energies of eight whole etches of Si and SiO₂, and missed our mark. Three of those, all by halogens or their atoms, had a stage for which no path to a stable product was found, and the other five were off by 0.8 eV on average (about 80%). RPBE has no dispersion term, so can put a state that dispersion binds, as it does a large adsorbed molecule, far too high. The methods' agreement is therefore also counted without it."}], "agreement": {"margin": 0.03, "all methods but CCSD(T) on a cluster and RPBE and ωB97M-V on a cluster": {"on_each_pair's_order": {"agree": 3, "disagree": 0}}, "all methods": {"on_each_pair's_order": {"agree": 3, "disagree": 0}}, "HSE06-D3(BJ) against r²SCAN+rVV10": {"on_each_pair's_order": {"agree": 3, "disagree": 0}, "mean_difference": -0.00333, "mean_absolute_difference_as_percent_of_the_mean_size": 7.1}, "rev-vdW-DF2 against r²SCAN+rVV10": {"on_each_pair's_order": {"agree": 3, "disagree": 0}, "mean_difference": -0.1, "mean_absolute_difference_as_percent_of_the_mean_size": 5.4}, "RPBE against r²SCAN+rVV10": {"on_each_pair's_order": {"agree": 3, "disagree": 0}, "mean_difference": 0.76, "mean_absolute_difference_as_percent_of_the_mean_size": 34.3}, "CCSD(T) on a cluster against r²SCAN+rVV10": {"on_each_pair's_order": {"agree": 1, "disagree": 0}, "mean_difference": 0.185, "mean_absolute_difference_as_percent_of_the_mean_size": 6.5}, "ωB97M-V on a cluster against r²SCAN+rVV10": {"on_each_pair's_order": {"agree": 1, "disagree": 0}, "mean_difference": 0.08, "mean_absolute_difference_as_percent_of_the_mean_size": 2.8}}}, {"quantity": "the adsorption energy, in eV", "methods_and_checks": [{"for": ["Cl", "Br"], "about": "Plane-wave PAW DFT on slabs in the DFT code, with no zero-point terms. A learned potential proposed the structures, r²SCAN+rVV10 converged them, and any other method is a single point on those. For five abstractions of H from silanes and germane by H or Br atoms in the gas, whose measured activation energies are 0.03 to 0.22 eV, r²SCAN+rVV10 and HSE06-D3(BJ) gave no barrier, and CCSD(T) on r²SCAN+rVV10's paths was 67% too low, so all missed our mark. The highest step of one atom's removal didn't predict the measured activation energies of eight whole etches of Si and SiO₂, and missed our mark. Three of those, all by halogens or their atoms, had a stage for which no path to a stable product was found, and the other five were off by 0.8 eV on average (about 80%). RPBE has no dispersion term, so can put a state that dispersion binds, as it does a large adsorbed molecule, far too high. The methods' agreement is therefore also counted without it. A value “on a cluster” is a hybrid's on the slab, corrected to the named method on a cluster that is cut from it, and so isn't independent of that hybrid's."}, {"for": ["I"], "about": "Plane-wave PAW DFT on slabs in the DFT code, with no zero-point terms. A learned potential proposed the structures, r²SCAN+rVV10 converged them, and any other method is a single point on those. For five abstractions of H from silanes and germane by H or Br atoms in the gas, whose measured activation energies are 0.03 to 0.22 eV, r²SCAN+rVV10 and HSE06-D3(BJ) gave no barrier, and CCSD(T) on r²SCAN+rVV10's paths was 67% too low, so all missed our mark. The highest step of one atom's removal didn't predict the measured activation energies of eight whole etches of Si and SiO₂, and missed our mark. Three of those, all by halogens or their atoms, had a stage for which no path to a stable product was found, and the other five were off by 0.8 eV on average (about 80%). RPBE has no dispersion term, so can put a state that dispersion binds, as it does a large adsorbed molecule, far too high. The methods' agreement is therefore also counted without it."}], "agreement": {"margin": 0.03, "all methods but CCSD(T) on a cluster and RPBE and ωB97M-V on a cluster": {"on_each_pair's_order": {"agree": 3, "disagree": 0}}, "all methods": {"on_each_pair's_order": {"agree": 2, "disagree": 0, "too_close_to_tell": 1}}, "HSE06-D3(BJ) against r²SCAN+rVV10": {"on_each_pair's_order": {"agree": 3, "disagree": 0}, "mean_difference": 0.0367, "mean_absolute_difference_as_percent_of_the_mean_size": 13.9}, "rev-vdW-DF2 against r²SCAN+rVV10": {"on_each_pair's_order": {"agree": 3, "disagree": 0}, "mean_difference": -0.09, "mean_absolute_difference_as_percent_of_the_mean_size": 22.1}, "RPBE against r²SCAN+rVV10": {"on_each_pair's_order": {"agree": 2, "disagree": 0, "too_close_to_tell": 1}, "mean_difference": 0.247, "mean_absolute_difference_as_percent_of_the_mean_size": 60.7}, "ωB97M-V on a cluster against r²SCAN+rVV10": {"on_each_pair's_order": {"agree": 1, "disagree": 0}, "mean_difference": 0.14, "mean_absolute_difference_as_percent_of_the_mean_size": 41.8}}}]}